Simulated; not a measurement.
{"formula": "MgCu15Zn4", "space_group": "P4/mmm", "property": "optical response and colour of a metal", "method": {"name": "r²SCAN", "program": "dft", "known_error": "In our tests on 21 metals, its reflectance near 633 nm missed the measured one by 4 percentage points in the median, but by 19 to 28 in copper, TiN and AuAl₂, and in an earlier test by 38 in VN."}, "notes": ["The spectrum is that of independent particles, without local fields or spin–orbit coupling. The free electrons' damping isn't calculated, but taken as 0.1 eV. The transitions between bands are smeared by 0.1 eV, and their lifetimes, which would smooth peaks and dips, are left out.", "A reflectance is a flat surface's at normal incidence, and the colour is that of its mirror reflection in daylight. They and ε are means over polarisations. The film is free-standing and has that mean ε, and the sunlight is AM1.5G. The sphere is far smaller than the wavelength, and a value for a range is a mean over photon energy.", "r²SCAN puts the filled d bands of Cu too high, so any transitions from them begin too low, in a true metal by some tenths of an eV.", "The lowest plasmon is taken as the first energy at which ε₁ rises through zero with an ε₂ under 2, or under 5 if that zero is sharp. The strongest peak of energy loss can lie far higher. Over 8 eV ε₁ often grazes zero, so the plasmon can be many eV wide, and another zero could have counted. Its energy hasn't been tested against measurement."], "values": {"unscreened_plasma_energy_of_free_electrons_eV": 8.46, "least_unscreened_plasma_energy_over_polarisations_eV": 8.25, "polarisation_of_plasmon_and_onset": "none, as they are those of the mean ε", "lowest_plasmon_eV": 10.31, "interband_onset_eV": null, "reflectance_percent": {"450 nm": 46, "550 nm": 71, "633 nm": 87, "650 nm": 90}, "permittivity_at_633_nm": {"ε1": -13, "ε2": 3.8}, "interband_ε2": {"0.5 eV": 33, "0.75 eV": 10, "1 eV": 4.9, "1.25 eV": 3.0, "1.5 eV": 2.2, "2 eV": 3.3, "3 eV": 8.2, "5 eV": 6.0}, "plasmonic_quality_−ε1/ε2_at_633_nm": 3.5, "colour_CIELAB": {"L*": 88, "a*": 2, "b*": 22, "C*": 22}, "sunlight_absorbed_by_an_opaque_piece_percent": 17, "daylight_through_a_10_nm_film_percent": 49, "width_of_hyperbolic_range_eV": 0.0, "absorption_of_a_small_sphere_in_water_um2_per_um3": {"400 to 700 nm": 29, "700 to 1350 nm": 0.72}, "mean_interband_ε2_from_800_to_2500_nm": 7.9}, "structure": {"cell": {"a": 3.653, "c": 18.138}, "sites": [["Mg", "1a", 0, 0, 0], ["Cu", "1c", 0.5, 0.5, 0], ["Cu", "2e", 0, 0.5, 0.5], ["Cu", "2h", 0.5, 0.5, 0.2039], ["Cu", "2h", 0.5, 0.5, 0.4013], ["Cu", "4i", 0, 0.5, 0.1051], ["Cu", "4i", 0, 0.5, 0.3025], ["Zn", "2g", 0, 0, 0.2037], ["Zn", "2g", 0, 0, 0.4013]], "relaxed_in": "r²SCAN", "starting_structure": "a calculated one from the Alexandria database"}, "ground_state": {"method": "r²SCAN", "program": "dft", "energy_above_hull_meV_per_atom": 14, "magnetic_order": "none"}, "notes_on_the_results": {"notes": ["The free electrons' plasma energy is 8.46 eV (8.6 across c and 8.3 along c). With the transitions between bands, the lowest plasmon lies at 10.31 eV, where the mean ε₁ rises through zero and ε₂, with the free electrons' part, is 1.6.", "Up to 8 eV, the mean ε₂ of the transitions between bands has a local peak of 8.7 at 3.2 eV. It is already over 1 at 0.3 eV, the lowest energy that is looked at, so no onset is given. A clear window, in which it stays under 1 just above the plasmon, is looked for only where the plasmon lies under 5 eV.", "Between 0.5 and 5 eV, a small sphere of it in water absorbs with its most prominent peak at 2.64 eV, where its cross-section for each volume is 47 μm² per μm³ and ε is −4.0 + 6.0i for the polarisation that absorbs most. By 5 eV that cross-section has risen further, to 88. The sphere's plasmon needs ε₁ near −3.5 and a small ε₂."]}, "run_times": {"this_property": ["r²SCAN single point with independent-particle optics (20 atoms, 288 k-points, 257 bands, k·p interpolation between the k-points): 4.7 min on 4 vCPUs (AMD EPYC)."]}}